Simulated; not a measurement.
{"formula": "LiGeF5", "space_group": "C2/c", "property": "band gap under pressure", "method": {"name": "r²SCAN, from cells of slightly less and more volume with the shape and atoms relaxed, at 0 K", "program": "dft", "known_error": "In our tests of r²SCAN on nine mostly stiff crystals without moments, the gap's dE/d ln V was on average 1.0 eV from the measured one and its dE/dP 7 meV per GPa, though a soft crystal's error per GPa can be many times that."}, "notes": ["The remaining notes are on the crystal's structure and ground state.", "The gap of a halide in r²SCAN is typically 25 to 35% too narrow, by our tests."], "caution": "Some of these results are doubtful; see the notes after them.", "structure": {"cell": {"a": 7.8, "b": 6.81, "c": 7.316, "beta": 118.37}, "sites": [["Li", "4e", 0, 0.4245, 0.25], ["Ge", "4a", 0, 0, 0], ["F", "4e", 0, 0.9291, 0.25], ["F", "8f", 0.0358, 0.2499, 0.463], ["F", "8f", 0.2543, 0.0376, 0.1377]], "relaxed_in": "r²SCAN", "starting_structure": "a calculated one from the Alexandria database"}, "values": {"gap_slope_with_pressure_meV_per_GPa": null, "gap_slope_with_log_volume_eV": null, "least_direct_gap_slope_with_log_volume_eV": null, "hydrostatic_bulk_modulus_GPa": null}, "ground_state": {"method": "r²SCAN", "program": "dft", "energy_above_hull_meV_per_atom": 0, "band_gap_eV": 6.55, "magnetic_order": "none"}, "notes_on_the_results": {"notes": ["Under pressure the cell has a strain that costs next to nothing, so no slope is given.", "Its elastic constants didn't settle whether the structure is mechanically stable, and these results are for it with its symmetry kept."]}, "run_times": {"this_property": ["r²SCAN relaxation in a fixed cell, 4 runs (14 atoms, 243 k-points): from 17 s (1 step) to 83 s (4 steps) on 4 vCPUs (Intel Xeon), summing to 3.5 min.", "r²SCAN relaxation in a fixed cell (14 atoms, 243 k-points, 5 steps): 3 s on one H100 GPU.", "Together these used 14 vCPU-minutes and 3 s of an H100."]}}